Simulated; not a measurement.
{"formula": "Ba6Au3Ge", "space_group": "P2_1/m", "property": "relaxed structure and formation energy", "method": {"name": "r²SCAN", "program": "dft", "known_error": "On alloys and other crystals with few anions or none in our tests, it missed measured formation enthalpies by 0.05 eV per atom and volumes by 1.5% on average. Its competing phases and elements may have used any of our builds. Put on one zero, their energies agreed within 0.13 meV per atom in nine of ten, but about one magnetic run in fifty ended in another state."}, "notes": ["A learned potential took the relaxation's first steps, and DFT finished it. No distortion of lower symmetry was looked for, except any that an order of spins or orbitals brings, so the crystal may be unstable against one.", "The values with spin–orbit coupling rest on a further run, with no atom moved and the spins started along c. All the others leave it out.", "The hull is built from a list of measured and predicted phases of these elements, in the same method. Most of those were relaxed by a learned potential and then loosely by DFT, which in a few left the potential's cell as it was.", "In our tests the cohesive energies of 22 transition metals missed by 0.4 eV per atom on average, and a compound carries its elements' errors in proportion.", "The states at the Fermi level are averaged over about 0.1 eV.", "A label such as Ba1 counts that element's sites, in the structure's order.", "The formation energy is relative to bcc Ba, fcc Au and diamond Ge.", "Our list of phases has no other structure of this formula, so none was compared."], "caution": "Some of these results are doubtful; see the notes after them.", "structure": {"cell": {"a": 13.177, "b": 4.822, "c": 13.713, "beta": 109.21}, "sites": [["Ba", "2e", 0.0259, 0.25, 0.3875], ["Ba", "2e", 0.1016, 0.25, 0.9361], ["Ba", "2e", 0.3927, 0.25, 0.5457], ["Ba", "2e", 0.5804, 0.25, 0.8934], ["Ba", "2e", 0.6878, 0.25, 0.2418], ["Ba", "2e", 0.7506, 0.25, 0.7211], ["Au", "2e", 0.0706, 0.25, 0.167], ["Au", "2e", 0.347, 0.25, 0.9262], ["Au", "2e", 0.8135, 0.25, 0.4959], ["Ge", "2e", 0.4516, 0.25, 0.3023]], "relaxed_in": "r²SCAN", "before_relaxation": {"source": "a calculated one from the Alexandria database", "space_group": "P2_1/m", "cell": {"a": 13.294, "b": 4.859, "c": 13.87, "beta": 109.26}, "sites": [["Ba", "2e", 0.0259, 0.25, 0.3868], ["Ba", "2e", 0.1012, 0.25, 0.9352], ["Ba", "2e", 0.3941, 0.25, 0.5477], ["Ba", "2e", 0.581, 0.25, 0.8938], ["Ba", "2e", 0.6862, 0.25, 0.2402], ["Ba", "2e", 0.7512, 0.25, 0.7182], ["Au", "2e", 0.0722, 0.25, 0.1666], ["Au", "2e", 0.3475, 0.25, 0.9273], ["Au", "2e", 0.8133, 0.25, 0.4935], ["Ge", "2e", 0.4501, 0.25, 0.3017]]}}, "values": {"formation_energy_eV_per_atom": -0.616, "energy_above_hull_meV_per_atom": 62, "cohesive_energy_eV_per_atom": 3.25, "band_gap_eV": 0.0, "states_at_fermi_level_per_eV_per_atom": 0.66, "unenhanced_sommerfeld_coefficient_mJ_per_K2_per_mol_of_atoms": 1.57, "density_g_per_cm3": 6.0, "volume_Å3_per_atom": 41.14, "magnetic_order": "ferromagnetic", "kind_of_order_is_decided_in_this_method": false, "net_moment_μB_per_formula_unit": 0.38, "formation_energy_with_spin_orbit_eV_per_atom": -0.611, "band_gap_with_spin_orbit_eV": 0.0, "states_at_fermi_level_with_spin_orbit_per_eV_per_atom": 0.69, "dimensions_of_bonding": 3, "is_polar": false, "nearest_neighbours_Å": {"Ba–Au": 3.25, "Ba–Ge": 3.4}, "neighbours": {"Ba1": "4 Au (2 at 3.26, 1 at 3.27 and 1 at 3.58 Å) and 3 Ba (2 at 4.14 and 1 at 4.24 Å)", "Ba2": "4 Au (1 at 3.28, 2 at 3.29 and 1 at 3.32 Å) [tetrahedron, angles 94 to 122°]", "Ba3": "3 Ge (2 at 3.40 and 1 at 3.67 Å), 2 Au at 3.54 Å and 6 Ba (2 at 4.18, 2 at 4.21 and 2 at 4.27 Å)", "Ba4": "3 Au (1 at 3.25 and 2 at 3.36 Å), 2 Ge at 3.53 Å and 1 Ba at 3.75 Å", "Ba5": "3 Au (2 at 3.26 and 1 at 3.33 Å), 1 Ge at 3.47 Å and 5 Ba (2 at 4.17, 2 at 4.18 and 1 at 4.24 Å)", "Ba6": "3 Au (2 at 3.37 and 1 at 3.45 Å), 2 Ge at 3.53 Å and 3 Ba (1 at 3.75 and 2 at 4.27 Å)", "Au1 and Au2": "6 Ba at 3.25 to 3.37 Å [octahedron, angles 80 to 98°]", "Au3": "7 Ba at 3.26 to 3.58 Å", "Ge": "8 Ba at 3.40 to 3.67 Å"}, "lowest_mixture_of_other_formulas": [{"formula": "Ba3Au2", "space_group": "R-3", "share_of_atoms": 0.5, "formation_energy_eV_per_atom": -0.657, "structure_is_from": "the Materials Project"}, {"formula": "Ba2Ge", "space_group": "Pnma", "share_of_atoms": 0.3, "formation_energy_eV_per_atom": -0.64, "structure_is_from": "the Materials Project"}, {"formula": "BaAu", "space_group": "Pnma", "share_of_atoms": 0.2, "formation_energy_eV_per_atom": -0.789, "structure_is_from": "the Materials Project"}], "energy_above_that_mixture_meV_per_atom": 62}, "notes_on_the_results": {"notes": ["The magnetic order is undecided, since no order with opposed spins was tried. DFT often gives a metal weak moments that the real one lacks, so this one's may not be real."]}, "run_times": {"relaxation_and_ground_state": ["The learned potential PET-MAD, first guess at the structure, which DFT may not use (20 atoms): 10 s on 4 vCPUs (AMD EPYC).", "r²SCAN single point, 4 runs (20 atoms): from 10 s (48 k-points, light settings) to 48 s (48 k-points, spin-polarised, light settings) on 16 vCPUs (Intel Xeon), summing to 1.7 min.", "r²SCAN relaxation, 2 runs (20 atoms, spin-polarised): 96 s (120 k-points, 2 steps) and 2.6 min (48 k-points, 6 steps) on 16 vCPUs (Intel Xeon).", "r²SCAN single point with band energies (20 atoms, 120 k-points, bands at 114 k-points, spin-polarised): 4.3 min on 16 vCPUs (Intel Xeon).", "r²SCAN single point with density of states (20 atoms, 30 k-points, 240-point k-mesh for the density of states, spin-polarised): 2.5 min on 16 vCPUs (Intel Xeon).", "r²SCAN+SOC single point with density of states (20 atoms, 30 k-points, 240-point k-mesh for the density of states): 5.5 min on 16 vCPUs (Intel Xeon).", "Together these used 4.9 vCPU-hours."]}}